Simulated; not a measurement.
{"formula": "Pd5Zn3", "space_group": "Cmmm", "property": "orbital make-up of the electronic states", "method": {"name": "r²SCAN, with Löwdin's projections of the states", "program": "our DFT code", "known_error": "In our tests on 61 crystals, our DFT code and VASP agreed within 0.05 eV on a centre and 1 point on a share nine times in ten, but another choice of orbitals often changes a share by 10 to 60% of itself, and typically moves a centre by 0.1 eV, or by 0.3 for an early metal's d and 0.7 for a metal's p."}, "notes": ["Our DFT code projects the states on free atoms' orbitals, made orthogonal by Löwdin's method, and our own script averages over energy, so counts and shares are approximate.", "A shell's centre is the mean energy of the middle 80% of its filled states, over all its element's atoms, and its marks are the means around their 10% and 90% points. Its count includes its share of the bonds, so a formally empty shell has one too.", "In our tests against measurement (in arXiv:1505.05245 and arXiv:2007.11150), r²SCAN put the d states of Zn and Cd 1.6 to 3.2 eV too high.", "Energies are from the Fermi level, and states are counted down to −12 eV, or −17 for Zn 3d. A shell may have gaps between its marks, so its centre is a mean and needn't be a level. Weight in a distant band can pull a mark far out, and the centre too.", "Densities of states are of both spins, and are converged to about 5%, except beside narrow peaks and in dips. Those at the Fermi level are averaged over about 0.1 eV, so beside a steep edge they take in its tail."], "caution": "Some of these results are doubtful; see the notes after them.", "structure": {"cell": {"a": 6.804, "b": 8.23, "c": 4.074}, "sites": [["Pd", "2a", 0, 0, 0], ["Pd", "4e", 0.25, 0.25, 0], ["Pd", "4h", 0.2789, 0, 0.5], ["Zn", "2b", 0.5, 0, 0], ["Zn", "4j", 0, 0.2263, 0.5]], "relaxed_in": "r²SCAN", "starting_structure": "a calculated one from the Alexandria database"}, "values": {"filled_shells": {"Pd 4d": {"electrons_per_atom": 9.5, "centre_eV": -2.74, "lower_mark_eV": -4.8, "upper_mark_eV": -1.0}, "Zn 3d": {"electrons_per_atom": 10.0, "centre_eV": -7.12, "lower_mark_eV": -7.4, "upper_mark_eV": -6.4}}, "states_at_the_fermi_level_per_eV_per_atom": 0.28, "mean_states_per_eV_per_atom_in_ranges_from_the_fermi_level": {"−1.5 to 0 eV": 0.91, "−0.3 to 0 eV": 0.36, "0 to 0.3 eV": 0.29, "0 to 1.5 eV": 0.26}, "shares_at_the_fermi_level_percent": {"Pd 4d": 51, "Zn 3d": 1, "the rest": 48}, "states_at_the_fermi_level_per_eV_per_atom_of_its_element": {"Pd 4d": 0.23, "Zn 3d": 0.008}}, "ground_state": {"method": "r²SCAN", "program": "our DFT code", "energy_above_hull_meV_per_atom": 17, "magnetic_order": "none"}, "notes_on_the_results": {"notes": ["Within 1.5 eV of the Fermi level the density of states, per eV and atom and averaged over about 0.1 eV, is highest (1.48) at −1.10 eV. Within 1.5 eV of the Fermi level it is lowest (0.17) at +0.80 eV.", "The rest of the states lies in shells that aren't named, such as most elements' outer s, or in no orbital, as between the atoms. At the Fermi level it is so large that the named shells are a poor description. Most metals' empty p shells aren't projected on, so their neighbours' counts and shares take in part of that weight.", "The remaining notes are on the crystal's structure and ground state.", "The crystal lies 17 meV per atom above another structure of this formula, one built by analogy with a form of Mg₃Pd₅, in space group Pbam."]}, "run_times": {"this_property": ["Our DFT code, r²SCAN single point with density of states (8 atoms, 441 k-points, 2,704-point k-mesh for the density of states): 29 s on 16 vCPUs (Intel Xeon)."]}}